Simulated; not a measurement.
{"material": "amorphous Ta₁O₁.₈₂N₀.₄₅ on InP", "family": "amorphous insulators on silicon, germanium and other cubic channels", "design": {"channel": "InP", "host": "Ta", "guest": null, "share": 0.3, "nitrogen": 0.2}, "what": "one periodic stack of amorphous Ta₁O₁.₈₂N₀.₄₅ and InP(001), with two interfaces", "formula": "In48Ta42N22O84P40", "method": "A stack is periodic, with two abrupt interfaces on InP(001), and has no native oxide, interlayer, hydrogen or fixed charge. Both of the channel's faces end in In. The insulator has just enough extra anions to take the electrons of the faces' cut bonds. The insulator was melted and quenched between the faces by the learned potential PET-MAD, with every mass set to 25 u, under restraints that keep the channel whole, its back bonds free of anions, the anions apart and the film unpolarised. Then r²SCAN relaxed it for up to about eight steps at one k-point, with the channel's inner planes held, and lined up the two sides by the potentials at their atoms. The insulator's edges are medians over 6 cells of the glass alone, which PET-MAD quenched and r²SCAN relaxed. They are from PBE0 with 1/ε∞ of exact exchange, in one snapshot of PET-MAD's zero-point and 300 K vibrations. The channel's edges are HSE06's at r²SCAN's lattice, with the valence edge raised as spin–orbit coupling raises r²SCAN's. The code is our DFT code, but for the channel's lattice and spin–orbit shift and the glass's ε∞, which are VASP's.", "check_against_measurements": {"summary": "This method failed its check, against internal photoemission from one group on 12 channels and photoemission from seven groups on silicon. Between channels, a change in the insulator's conduction edge over the channel's valence edge was 0.68 eV off (root mean square), where 0.5 was allowed and predicting no change gives 0.70. A change of insulator was 0.69 eV off for electrons, against 0.64, and 0.87 for holes, against 0.92. Without silica, both were about twice as far off as predicting no change. Against internal photoemission, the conduction edges of insulators other than silica lay 0.5 eV too low on silicon, on average, and 0.5 eV too high on germanium. Barriers for holes were 0.7 eV too high on average, and Al₂O₃'s and HfO₂'s on silicon 0.9 to 2.3 eV too high. Nine of the alloy channels weren't compared, SiGe among them. The channel's gap, which the barrier for electrons subtracts, is unchecked, as are the density, the permittivity and the bonds.", "properties": {}}, "caveats": ["The potential feels no long-range field, and it sets where the ions near the interface end up, and so the interface's dipole. Melting eight pairs again in r²SCAN moved their mean barriers by up to 0.7 eV, and the standard errors leave that out.", "A stack has a gap if r²SCAN gives it over 0.3 eV at its one k-point. The others are averaged in, and the mean is unsound if they are the majority.", "By our own rule, a cell is partly crystallised if its cations' strongest Bragg peak is over half a perfect crystal's. Glassy ones have 0.15 to 0.4 of it, and some lie between.", "The hybrid's gaps of these glasses can miss those of real films by about 2 eV either way. Silica's is 9.9 eV against a measured 8.9 (Afanas'ev and Stesmans, 2000)."], "this_stack": {"electron_barrier_ev": 1.698, "hole_barrier_ev": 1.146, "r2scan_gap_at_one_k_point_ev": 1.871}, "mean_of_all_stacks": {"electron_barrier_ev": 1.53, "hole_barrier_ev": 1.316, "percent_with_a_gap": 100.0}, "partly_crystallised": false, "strongest_bragg_peak_of_the_cations": 0.229, "mean_atom_of_the_channel_faces": {"bonds_to_insulator_anions": 2.375, "bonds_to_insulator_cations": 0.25, "bonds_along_the_face": 0.0, "share_with_under_four_bonds": 0.0}, "largest_force_left_ev_angstrom": 0.138, "quench_ps": 13.8, "structure_from_learned_potential": {"lattice_angstrom": [[11.81, 0.0, 0.0], [0.0, 11.81, 0.0], [0.0, 0.0, 32.247]], "sites_fractional": [["In", 0.9964, 0.983, 0.4552], ["In", 0.2638, 0.2726, 0.4554], ["In", 0.0165, 0.5216, 0.4522], ["In", 0.283, 0.7635, 0.4546], ["In", 0.5075, 0.007, 0.4521], ["In", 0.7257, 0.224, 0.4648], ["In", 0.5105, 0.4895, 0.4497], ["In", 0.7501, 0.7418, 0.4552], ["P", 0.1239, 0.3765, 0.4109], ["P", 0.3706, 0.1285, 0.4116], ["P", 0.136, 0.8743, 0.4125], ["P", 0.3886, 0.6259, 0.4091], ["P", 0.6344, 0.3572, 0.4103], ["P", 0.8757, 0.1252, 0.4164], ["P", 0.6337, 0.876, 0.4114], ["P", 0.8793, 0.6285, 0.4084], ["In", 0.9969, 0.2483, 0.3671], ["In", 0.251, 0.0034, 0.3652], ["In", 0.0057, 0.7543, 0.365], ["In", 0.2526, 0.5041, 0.3662], ["In", 0.4987, 0.2487, 0.3651], ["In", 0.7563, 0.0036, 0.3664], ["In", 0.5076, 0.7548, 0.3649], ["In", 0.7499, 0.497, 0.3664], ["P", 0.125, 0.125, 0.3204], ["P", 0.375, 0.375, 0.3204], ["P", 0.125, 0.625, 0.3204], ["P", 0.375, 0.875, 0.3204], ["P", 0.625, 0.125, 0.3204], ["P", 0.875, 0.375, 0.3204], ["P", 0.625, 0.625, 0.3204], ["P", 0.875, 0.875, 0.3204], ["In", 0.0, 0.0, 0.2747], ["In", 0.25, 0.25, 0.2747], ["In", 0.0, 0.5, 0.2747], ["In", 0.25, 0.75, 0.2747], ["In", 0.5, 0.0, 0.2747], ["In", 0.75, 0.25, 0.2747], ["In", 0.5, 0.5, 0.2747], ["In", 0.75, 0.75, 0.2747], ["P", 0.125, 0.375, 0.2289], ["P", 0.375, 0.125, 0.2289], ["P", 0.125, 0.875, 0.2289], ["P", 0.375, 0.625, 0.2289], ["P", 0.625, 0.375, 0.2289], ["P", 0.875, 0.125, 0.2289], ["P", 0.625, 0.875, 0.2289], ["P", 0.875, 0.625, 0.2289], ["In", 0.0, 0.25, 0.1831], ["In", 0.25, 0.0, 0.1831], ["In", 0.0, 0.75, 0.1831], ["In", 0.25, 0.5, 0.1831], ["In", 0.5, 0.25, 0.1831], ["In", 0.75, 0.0, 0.1831], ["In", 0.5, 0.75, 0.1831], ["In", 0.75, 0.5, 0.1831], ["P", 0.125, 0.125, 0.1373], ["P", 0.375, 0.375, 0.1373], ["P", 0.125, 0.625, 0.1373], ["P", 0.375, 0.875, 0.1373], ["P", 0.625, 0.125, 0.1373], ["P", 0.875, 0.375, 0.1373], ["P", 0.625, 0.625, 0.1373], ["P", 0.875, 0.875, 0.1373], ["In", 0.9996, 0.0015, 0.0921], ["In", 0.2522, 0.2542, 0.0915], ["In", 0.9931, 0.5056, 0.0908], ["In", 0.2464, 0.7573, 0.092], ["In", 0.4954, 0.0025, 0.0921], ["In", 0.7541, 0.253, 0.0896], ["In", 0.5026, 0.495, 0.0916], ["In", 0.748, 0.7528, 0.0911], ["P", 0.1401, 0.3994, 0.0476], ["P", 0.3652, 0.1196, 0.0455], ["P", 0.1201, 0.8805, 0.0446], ["P", 0.3795, 0.6325, 0.0507], ["P", 0.6282, 0.3769, 0.043], ["P", 0.8924, 0.1332, 0.043], ["P", 0.6321, 0.8918, 0.0466], ["P", 0.8615, 0.6222, 0.0441], ["In", 0.0469, 0.2518, 0.0054], ["In", 0.2208, 0.0178, 0.9938], ["In", 0.9797, 0.7604, 0.0019], ["In", 0.2336, 0.5556, 0.9996], ["In", 0.5222, 0.2145, 0.0059], ["In", 0.7589, 0.0166, 0.9974], ["In", 0.5211, 0.7432, 0.0079], ["In", 0.7218, 0.5203, 0.9898], ["O", 0.7861, 0.9135, 0.8887], ["N", 0.1533, 0.5175, 0.808], ["N", 0.9423, 0.0002, 0.6703], ["N", 0.5961, 0.1221, 0.6164], ["Ta", 0.5094, 0.3194, 0.8187], ["Ta", 0.8331, 0.3179, 0.5572], ["N", 0.3714, 0.1159, 0.6511], ["N", 0.7889, 0.7026, 0.5203], ["O", 0.8407, 0.5116, 0.9429], ["N", 0.1649, 0.1295, 0.5995], ["O", 0.0709, 0.211, 0.6844], ["Ta", 0.1702, 0.6099, 0.5261], ["N", 0.0127, 0.7516, 0.6618], ["Ta", 0.5682, 0.1332, 0.557], ["O", 0.3595, 0.3814, 0.8191], ["O", 0.4327, 0.4736, 0.5929], ["Ta", 0.9532, 0.6358, 0.6997], ["O", 0.2199, 0.8138, 0.7584], ["N", 0.111, 0.6624, 0.9699], ["Ta", 0.2864, 0.5012, 0.8491], ["O", 0.6593, 0.1078, 0.8753], ["O", 0.6768, 0.6976, 0.975], ["O", 0.1963, 0.1896, 0.9673], ["O", 0.5556, 0.4914, 0.8195], ["O", 0.9282, 0.3948, 0.8692], ["N", 0.7677, 0.4804, 0.5481], ["Ta", 0.0914, 0.3937, 0.7766], ["O", 0.0285, 0.8202, 0.901], ["Ta", 0.9588, 0.1251, 0.7065], ["Ta", 0.6882, 0.2216, 0.6565], ["Ta", 0.5068, 0.0363, 0.6643], ["Ta", 0.9042, 0.8143, 0.5365], ["O", 0.1961, 0.2419, 0.5139], ["O", 0.1233, 0.8489, 0.6018], ["O", 0.5991, 0.6139, 0.5859], ["O", 0.115, 0.567, 0.6682], ["O", 0.7649, 0.2961, 0.9119], ["O", 0.5638, 0.6525, 0.6663], ["Ta", 0.8342, 0.3851, 0.7194], ["O", 0.1903, 0.0369, 0.6961], ["Ta", 0.4549, 0.4305, 0.9269], ["Ta", 0.6322, 0.2129, 0.917], ["O", 0.8705, 0.8922, 0.4848], ["N", 0.8544, 0.8746, 0.963], ["O", 0.24, 0.3329, 0.6486], ["N", 0.6477, 0.1306, 0.9686], ["O", 0.0451, 0.646, 0.7482], ["O", 0.86, 0.2037, 0.8405], ["O", 0.2815, 0.3576, 0.8945], ["O", 0.131, 0.6313, 0.5842], ["N", 0.2174, 0.0295, 0.8135], ["O", 0.9901, 0.6219, 0.8823], ["O", 0.0722, 0.0006, 0.9532], ["Ta", 0.8069, 0.0408, 0.8527], ["Ta", 0.1802, 0.8826, 0.5493], ["O", 0.702, 0.4636, 0.7326], ["Ta", 0.4649, 0.619, 0.6197], ["Ta", 0.1612, 0.7009, 0.6363], ["Ta", 0.4989, 0.6226, 0.8013], ["O", 0.3217, 0.1181, 0.8854], ["O", 0.4052, 0.8857, 0.4806], ["O", 0.314, 0.9567, 0.5589], ["Ta", 0.3974, 0.8475, 0.9219], ["Ta", 0.4087, 0.4013, 0.5411], ["Ta", 0.6642, 0.7787, 0.6802], ["O", 0.7787, 0.2773, 0.6133], ["Ta", 0.5421, 0.4454, 0.7168], ["O", 0.7568, 0.6833, 0.893], ["N", 0.9113, 0.484, 0.6862], ["O", 0.5869, 0.4845, 0.9482], ["O", 0.6056, 0.1186, 0.6976], ["O", 0.5928, 0.1224, 0.4884], ["Ta", 0.3679, 0.0373, 0.8334], ["Ta", 0.4388, 0.842, 0.5393], ["O", 0.7007, 0.212, 0.546], ["N", 0.1738, 0.398, 0.7276], ["N", 0.0146, 0.5463, 0.5161], ["O", 0.4201, 0.5354, 0.8831], ["O", 0.1197, 0.257, 0.8016], ["N", 0.9676, 0.0032, 0.8506], ["Ta", 0.2206, 0.1687, 0.6527], ["O", 0.6136, 0.3531, 0.6713], ["Ta", 0.9095, 0.5553, 0.5611], ["Ta", 0.2052, 0.6509, 0.7704], ["O", 0.9925, 0.312, 0.9499], ["O", 0.9128, 0.7054, 0.5855], ["Ta", 0.2458, 0.4661, 0.6818], ["N", 0.8236, 0.2254, 0.6979], ["Ta", 0.0746, 0.1003, 0.8186], ["O", 0.0542, 0.7833, 0.5207], ["N", 0.2711, 0.7582, 0.5252], ["O", 0.9087, 0.9311, 0.5767], ["Ta", 0.2655, 0.9077, 0.7123], ["Ta", 0.7196, 0.7986, 0.9301], ["Ta", 0.125, 0.6907, 0.9126], ["O", 0.422, 0.723, 0.9565], ["O", 0.2672, 0.4858, 0.5352], ["O", 0.5864, 0.7556, 0.8145], ["O", 0.482, 0.2692, 0.945], ["O", 0.5006, 0.342, 0.7546], ["O", 0.54, 0.3257, 0.8771], ["O", 0.1717, 0.618, 0.4658], ["O", 0.4133, 0.4611, 0.6827], ["O", 0.4514, 0.2475, 0.5532], ["O", 0.5757, 0.8588, 0.9245], ["Ta", 0.2199, 0.2184, 0.9086], ["Ta", 0.6081, 0.8936, 0.7853], ["O", 0.414, 0.9148, 0.8668], ["O", 0.47, 0.9661, 0.7901], ["Ta", 0.9303, 0.8773, 0.6344], ["O", 0.1944, 0.5584, 0.8928], ["O", 0.9598, 0.206, 0.5544], ["O", 0.3901, 0.3734, 0.4793], ["O", 0.3042, 0.6092, 0.64], ["Ta", 0.8556, 0.5511, 0.8885], ["N", 0.6383, 0.8491, 0.7319], ["O", 0.1, 0.0078, 0.5173], ["O", 0.6768, 0.3031, 0.8053], ["O", 0.252, 0.8109, 0.6681], ["O", 0.4224, 0.7511, 0.5916], ["N", 0.9169, 0.3807, 0.7726], ["O", 0.7809, 0.837, 0.6437], ["O", 0.3494, 0.4633, 0.9666], ["O", 0.5471, 0.7381, 0.5227], ["O", 0.5332, 0.4795, 0.5202], ["O", 0.7332, 0.9815, 0.8043], ["Ta", 0.6575, 0.6029, 0.5305], ["O", 0.4543, 0.1708, 0.8184], ["O", 0.3515, 0.9587, 0.9571], ["O", 0.9498, 0.4163, 0.5846], ["O", 0.2772, 0.6, 0.7259], ["O", 0.535, 0.9731, 0.5482], ["O", 0.2564, 0.7835, 0.9043], ["Ta", 0.8173, 0.3574, 0.8209], ["Ta", 0.1049, 0.1527, 0.5476], ["O", 0.566, 0.886, 0.6515], ["O", 0.4128, 0.9507, 0.7092], ["O", 0.7745, 0.5044, 0.8382], ["O", 0.8043, 0.6939, 0.703], ["O", 0.8765, 0.1029, 0.9152], ["O", 0.8413, 0.3145, 0.498], ["N", 0.0823, 0.1939, 0.8785], ["Ta", 0.9354, 0.2542, 0.9021], ["N", 0.3389, 0.6356, 0.8123], ["Ta", 0.9588, 0.951, 0.9193], ["O", 0.5127, 0.5915, 0.7453], ["O", 0.6456, 0.5947, 0.4689], ["O", 0.9979, 0.0928, 0.7635]]}, "structure_after_r2scan": {"lattice_angstrom": [[11.81, 0.0, 0.0], [0.0, 11.81, 0.0], [0.0, 0.0, 32.247]], "sites_fractional": [["In", 0.9877, 0.9788, 0.4549], ["In", 0.2529, 0.2651, 0.4567], ["In", 0.0029, 0.513, 0.453], ["In", 0.2697, 0.7576, 0.4572], ["In", 0.4933, 0.993, 0.4556], ["In", 0.7134, 0.2163, 0.4683], ["In", 0.5029, 0.4825, 0.452], ["In", 0.734, 0.7355, 0.4565], ["P", 0.1172, 0.3725, 0.4113], ["P", 0.3649, 0.1227, 0.4134], ["P", 0.1294, 0.8705, 0.4129], ["P", 0.3815, 0.6224, 0.4116], ["P", 0.6284, 0.3515, 0.412], ["P", 0.868, 0.1245, 0.4177], ["P", 0.6237, 0.8726, 0.4119], ["P", 0.8691, 0.6264, 0.4097], ["In", 0.9924, 0.2439, 0.3672], ["In", 0.2469, 0.9992, 0.3657], ["In", 0.9997, 0.7485, 0.3658], ["In", 0.2489, 0.5006, 0.3672], ["In", 0.4941, 0.2439, 0.3661], ["In", 0.7515, 0.9998, 0.3673], ["In", 0.5006, 0.7485, 0.3655], ["In", 0.7447, 0.4917, 0.3672], ["P", 0.125, 0.125, 0.3204], ["P", 0.375, 0.375, 0.3204], ["P", 0.125, 0.625, 0.3204], ["P", 0.375, 0.875, 0.3204], ["P", 0.625, 0.125, 0.3204], ["P", 0.875, 0.375, 0.3204], ["P", 0.625, 0.625, 0.3204], ["P", 0.875, 0.875, 0.3204], ["In", 0.0, 0.0, 0.2747], ["In", 0.25, 0.25, 0.2747], ["In", 0.0, 0.5, 0.2747], ["In", 0.25, 0.75, 0.2747], ["In", 0.5, 0.0, 0.2747], ["In", 0.75, 0.25, 0.2747], ["In", 0.5, 0.5, 0.2747], ["In", 0.75, 0.75, 0.2747], ["P", 0.125, 0.375, 0.2289], ["P", 0.375, 0.125, 0.2289], ["P", 0.125, 0.875, 0.2289], ["P", 0.375, 0.625, 0.2289], ["P", 0.625, 0.375, 0.2289], ["P", 0.875, 0.125, 0.2289], ["P", 0.625, 0.875, 0.2289], ["P", 0.875, 0.625, 0.2289], ["In", 0.0, 0.25, 0.1831], ["In", 0.25, 0.0, 0.1831], ["In", 0.0, 0.75, 0.1831], ["In", 0.25, 0.5, 0.1831], ["In", 0.5, 0.25, 0.1831], ["In", 0.75, 0.0, 0.1831], ["In", 0.5, 0.75, 0.1831], ["In", 0.75, 0.5, 0.1831], ["P", 0.125, 0.125, 0.1373], ["P", 0.375, 0.375, 0.1373], ["P", 0.125, 0.625, 0.1373], ["P", 0.375, 0.875, 0.1373], ["P", 0.625, 0.125, 0.1373], ["P", 0.875, 0.375, 0.1373], ["P", 0.625, 0.625, 0.1373], ["P", 0.875, 0.875, 0.1373], ["In", 0.9986, 0.0019, 0.0916], ["In", 0.2516, 0.2543, 0.0909], ["In", 0.9942, 0.5049, 0.0902], ["In", 0.2459, 0.7568, 0.0918], ["In", 0.4949, 0.0026, 0.0913], ["In", 0.7539, 0.2524, 0.0891], ["In", 0.5019, 0.4954, 0.0917], ["In", 0.7481, 0.7523, 0.0903], ["P", 0.1423, 0.4002, 0.0458], ["P", 0.3597, 0.1162, 0.0447], ["P", 0.1167, 0.8775, 0.044], ["P", 0.3793, 0.632, 0.0501], ["P", 0.6229, 0.3738, 0.0423], ["P", 0.8899, 0.1318, 0.0415], ["P", 0.6326, 0.8927, 0.0451], ["P", 0.8576, 0.6164, 0.0436], ["In", 0.0448, 0.2519, 0.005], ["In", 0.2143, 0.0122, 0.9921], ["In", 0.9745, 0.7566, 0.002], ["In", 0.2386, 0.5559, 0.9972], ["In", 0.5152, 0.2129, 0.005], ["In", 0.7578, 0.0154, 0.9934], ["In", 0.5188, 0.7447, 0.0068], ["In", 0.7136, 0.5124, 0.9888], ["O", 0.7761, 0.899, 0.8877], ["N", 0.1284, 0.4956, 0.8078], ["N", 0.9332, 0.9801, 0.6706], ["N", 0.5843, 0.1082, 0.6163], ["Ta", 0.498, 0.3082, 0.8141], ["Ta", 0.8188, 0.3151, 0.5595], ["N", 0.3523, 0.0997, 0.6506], ["N", 0.7589, 0.7144, 0.5222], ["O", 0.8347, 0.4911, 0.9435], ["N", 0.1453, 0.1144, 0.5994], ["O", 0.0552, 0.197, 0.6842], ["Ta", 0.1544, 0.6053, 0.5268], ["N", 0.9918, 0.7288, 0.663], ["Ta", 0.5539, 0.1243, 0.5572], ["O", 0.3509, 0.3766, 0.8166], ["O", 0.417, 0.4581, 0.594], ["Ta", 0.9326, 0.615, 0.7011], ["O", 0.1998, 0.7994, 0.757], ["N", 0.1068, 0.6582, 0.9704], ["Ta", 0.2555, 0.4832, 0.8458], ["O", 0.6472, 0.0929, 0.8747], ["O", 0.6736, 0.6889, 0.9762], ["O", 0.1875, 0.1829, 0.9659], ["O", 0.5582, 0.4684, 0.8182], ["O", 0.9207, 0.3762, 0.8671], ["N", 0.7639, 0.4834, 0.5528], ["Ta", 0.0655, 0.3786, 0.7728], ["O", 0.0149, 0.8031, 0.8984], ["Ta", 0.9461, 0.1068, 0.7062], ["Ta", 0.6775, 0.2079, 0.6589], ["Ta", 0.4907, 0.0245, 0.6624], ["Ta", 0.8855, 0.8123, 0.5368], ["O", 0.185, 0.2379, 0.5159], ["O", 0.0948, 0.8329, 0.6041], ["O", 0.5831, 0.598, 0.5901], ["O", 0.0972, 0.5469, 0.6696], ["O", 0.7526, 0.2861, 0.9076], ["O", 0.551, 0.6313, 0.6721], ["Ta", 0.7962, 0.3739, 0.7168], ["O", 0.1734, 0.0227, 0.6961], ["Ta", 0.4528, 0.4278, 0.9213], ["Ta", 0.6198, 0.2051, 0.9144], ["O", 0.8628, 0.8896, 0.4844], ["N", 0.8503, 0.8663, 0.962], ["O", 0.2287, 0.3185, 0.6487], ["N", 0.6393, 0.1289, 0.9671], ["O", 0.0236, 0.6194, 0.7497], ["O", 0.8494, 0.1859, 0.8394], ["O", 0.2643, 0.3488, 0.891], ["O", 0.0968, 0.6102, 0.5848], ["N", 0.2018, 0.0191, 0.8139], ["O", 0.9872, 0.5992, 0.8852], ["O", 0.0725, 0.9864, 0.9483], ["Ta", 0.7892, 0.0253, 0.8515], ["Ta", 0.1589, 0.8779, 0.5533], ["O", 0.6854, 0.4778, 0.7371], ["Ta", 0.4496, 0.5973, 0.6238], ["Ta", 0.1384, 0.6816, 0.6368], ["Ta", 0.4747, 0.5977, 0.8157], ["O", 0.314, 0.11, 0.8854], ["O", 0.386, 0.8779, 0.4852], ["O", 0.2966, 0.9348, 0.5689], ["Ta", 0.3918, 0.8414, 0.9229], ["Ta", 0.3944, 0.392, 0.5412], ["Ta", 0.6473, 0.7645, 0.6826], ["O", 0.7594, 0.2691, 0.6138], ["Ta", 0.5286, 0.462, 0.7204], ["O", 0.7556, 0.667, 0.8952], ["N", 0.8846, 0.4647, 0.6848], ["O", 0.5832, 0.483, 0.9425], ["O", 0.5796, 0.1119, 0.6971], ["O", 0.585, 0.1062, 0.4907], ["Ta", 0.3543, 0.0267, 0.8326], ["Ta", 0.4194, 0.828, 0.5446], ["O", 0.6826, 0.2112, 0.546], ["N", 0.1623, 0.3827, 0.7271], ["N", 0.9971, 0.5402, 0.5166], ["O", 0.4195, 0.5313, 0.8737], ["O", 0.0953, 0.2459, 0.7998], ["N", 0.9539, 0.9889, 0.8508], ["Ta", 0.2027, 0.1553, 0.6525], ["O", 0.6311, 0.3479, 0.6803], ["Ta", 0.9103, 0.5476, 0.5662], ["Ta", 0.1869, 0.6393, 0.7695], ["O", 0.9825, 0.296, 0.9483], ["O", 0.8929, 0.7045, 0.5861], ["Ta", 0.2338, 0.4526, 0.6814], ["N", 0.8084, 0.2023, 0.6975], ["Ta", 0.0576, 0.0868, 0.8181], ["O", 0.0387, 0.7748, 0.5233], ["N", 0.2521, 0.7516, 0.5293], ["O", 0.8886, 0.926, 0.5777], ["Ta", 0.249, 0.8921, 0.7104], ["Ta", 0.7166, 0.7861, 0.9302], ["Ta", 0.1194, 0.6831, 0.913], ["O", 0.4135, 0.7147, 0.9572], ["O", 0.2571, 0.4858, 0.5352], ["O", 0.5597, 0.7351, 0.8199], ["O", 0.4759, 0.2709, 0.9444], ["O", 0.4892, 0.3415, 0.7525], ["O", 0.5248, 0.3114, 0.8745], ["O", 0.1564, 0.6131, 0.4672], ["O", 0.4083, 0.4605, 0.6794], ["O", 0.4366, 0.2361, 0.5533], ["O", 0.5711, 0.8459, 0.9259], ["Ta", 0.2084, 0.208, 0.907], ["Ta", 0.5854, 0.8704, 0.7885], ["O", 0.4079, 0.9096, 0.8679], ["O", 0.4492, 0.9482, 0.7896], ["Ta", 0.9142, 0.8588, 0.6339], ["O", 0.1989, 0.556, 0.8943], ["O", 0.9417, 0.1999, 0.5545], ["O", 0.3796, 0.3671, 0.4797], ["O", 0.2808, 0.5901, 0.6384], ["Ta", 0.8507, 0.5314, 0.8891], ["N", 0.6175, 0.8266, 0.7353], ["O", 0.0875, 0.002, 0.5187], ["O", 0.665, 0.2807, 0.8034], ["O", 0.2304, 0.7933, 0.6666], ["O", 0.4095, 0.7329, 0.5965], ["N", 0.8904, 0.3634, 0.7688], ["O", 0.7652, 0.8236, 0.6463], ["O", 0.3462, 0.4642, 0.9602], ["O", 0.5218, 0.7205, 0.5261], ["O", 0.522, 0.4695, 0.5227], ["O", 0.7122, 0.9606, 0.8055], ["Ta", 0.6446, 0.5979, 0.5341], ["O", 0.437, 0.159, 0.8155], ["O", 0.352, 0.9528, 0.9589], ["O", 0.9425, 0.4041, 0.5875], ["O", 0.2613, 0.5869, 0.7257], ["O", 0.5131, 0.9629, 0.5496], ["O", 0.2477, 0.7826, 0.9065], ["Ta", 0.8035, 0.3409, 0.8196], ["Ta", 0.0882, 0.1486, 0.5477], ["O", 0.5523, 0.87, 0.6537], ["O", 0.3961, 0.9333, 0.707], ["O", 0.7664, 0.4872, 0.8389], ["O", 0.7892, 0.6803, 0.7054], ["O", 0.8629, 0.0888, 0.9157], ["O", 0.8236, 0.3164, 0.5001], ["N", 0.0705, 0.1782, 0.8777], ["Ta", 0.9238, 0.238, 0.901], ["N", 0.3073, 0.6213, 0.813], ["Ta", 0.9549, 0.9398, 0.9157], ["O", 0.4797, 0.5804, 0.756], ["O", 0.6376, 0.5846, 0.4725], ["O", 0.9812, 0.0736, 0.7637]]}, "definitions": "The barrier for holes is the channel's valence edge less the insulator's, and that for electrons is the insulator's conduction edge less the channel's. By our own rule, the glass's valence edge passes over one filled level for every 20 anions, which in oxides usually puts it 0.2 to 0.7 eV under the highest, and with nitrogen can put it further. Its conduction edge passes over up to as many empty levels that are spread over fewer than ten atoms.", "run_times": ["r²SCAN and HSE06 on the channel's crystal in our DFT code (8 atoms): 28 s on 16 vCPUs (AMD EPYC).", "melt, quench and vibrations of the glass with PET-MAD, 6 runs (98 atoms): 875 to 1,927 s each on 4 vCPUs (AMD EPYC, Intel Xeon).", "r²SCAN relaxation of the glass in our DFT code, 6 runs (98 atoms): 231 to 606 s each on 16 vCPUs (AMD EPYC, Intel Xeon).", "levels of the glass in our DFT code, once with HSE06 and twice with dielectric-dependent PBE0, 6 runs (98 atoms): 158 to 317 s each on 16 vCPUs (AMD EPYC).", "melt and quench of the insulator on the channel with PET-MAD, 10 runs (236 atoms): 604 to 1,656 s each on 16 vCPUs (AMD EPYC, Intel Xeon).", "r²SCAN relaxation of the stack in our DFT code, 10 runs (236 atoms): 250 to 514 s each on 16 vCPUs (AMD EPYC, Intel Xeon)."]}